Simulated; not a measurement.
{"material": "amorphous SiO₂/largely crystalline HfO₂ with an oxide layer of 75% Ga and 25% Te", "family": "dipole layers between amorphous silica and largely crystalline hafnia", "design": {"dopant": "Te", "codopant": "Ga", "share": 75}, "added_cations_1e14_per_cm2": {"Ga": 5.44, "Te": 1.81}, "method": "Learned potentials made this structure. NEP89 quenched the two films, and PET-MAD relaxed them, and then, with every mass set to 25 u, melted the middle of the stack at 5000 K, held it at 3200 K for 4.5 ps, cooled it to 1400 K in 9 ps and then to 100 K, and relaxed it. r²SCAN at 500 eV (PAW, Γ point, dipole correction) then relaxed it for up to 12 steps, towards 0.12 eV/Å. Atoms tagged 0 stayed where the potentials put them, and those tagged 2 moved as one body. The undoped stacks' and crystalline oxides' values were calculated beforehand in the DFT code, with the same PAW files. A threshold shift is the vacuum step of a blank, which is the same stack with a layer of HfO₂, less this stack's.", "check_against_measurements": "This method missed its check: for six elements, differences between mean shifts were 0.32 V off, where 0.25 was allowed and predicting no change gives 0.44. That supports a large change's direction, and not its size. The other quantities are unchecked. No measured shift was compared for Ga. No measured shift was compared for Te.", "limits": "There is no silicon channel, gate metal or fixed charge, and the layer was put at the interface by hand. The potentials have no explicit long-range electrostatics. PET-MAD's energies favour large dipoles more than r²SCAN's do, so it probably exaggerates differences between layers. The slab's free faces can set its gap. The melt's height is fixed by an assumed volume for each oxide, which the added thickness mostly repeats.", "note": "This is one small glass. Its step scatters from glass to glass by 0.6 to 1.2 V, depending on the layer, so only the mean of many is a prediction. A state's shares are as the DFT code divides it among the atoms, and another division would give other shares.", "zero_of_the_shifts": "The blank only adds HfO₂ to HfO₂, which should shift nothing, yet its vacuum step lies 0.26 ± 0.05 V from that of the stack with no layer, for an unknown cause. So the zero of these shifts is unsure by about that much, and those from the blank were mostly more negative than the measured ones. This layer's mean shift is negative from the blank and positive from the stack with no layer, so the calculation doesn't show which way it moves a threshold.", "threshold_shift_of_all_cells_V": {"mean": -0.071, "standard_error": 0.067, "cells": 128, "mean_from_the_stack_with_no_layer": 0.193}, "r2SCAN": {"vacuum_step_hafnia_less_silica_eV": -1.432, "slab_gap_eV": 3.457, "highest_filled_state_shares": {"Si": 0.02, "O": 0.96, "Hf": 0.01, "Ga": 0.01, "Te": 0.0}, "lowest_empty_state_shares": {"Si": 0.01, "O": 0.44, "Hf": 0.06, "Ga": 0.02, "Te": 0.47}, "threshold_shift_V": 0.191, "largest_force_left_eV_per_angstrom": 0.064, "dopants": {"Ga": {"effective_coordination_number": 3.83, "oxygen_bond_angstrom": 1.844, "share_of_its_oxygens_on_Si": 0.36, "share_of_its_oxygens_on_Hf": 0.64}, "Te": {"effective_coordination_number": 2.96, "oxygen_bond_angstrom": 1.883, "share_of_its_oxygens_on_Si": 0.0, "share_of_its_oxygens_on_Hf": 0.83}}, "Si_O_Si_bridges": 43, "oxygens_on_one_Si": 10, "O_O_bonds": 0}, "structure_from_the_learned_potentials": {"cell_angstrom": [10.5, 10.5, 29.0], "elements": "Si Si O O O O Si Si O Si Si Si O O Si O O O O O Si Si Si O Si Si O O Si Si O Si O O O O O Si Si O O O O O O O O O O O Si O Si O O O Si O O O Si O O O O O O O O Si Si O O O O O Hf Hf Hf O O O Hf O O O O O Hf O Hf O Hf O O O O Hf O O Hf O Hf Hf Hf O O Hf Hf O Hf O O O O O Hf O O O O O Hf Hf Hf O Hf O Hf O O O O O O Hf O O O O O Hf O Hf O O O O Ga Ga O Ga O Te O O Ga Ga O O O Ga O Te O", "tags": "111011101000100000101010100111110001000011100110010010100101111001100101112111111212122221212121122212221112112222121112212121122211112222221121111111111111111111111", "positions_angstrom": [[0.105, 10.163, 11.076], [8.3, 0.895, 9.273], [2.093, 5.84, 9.725], [2.651, 1.291, 7.286], [10.12, 0.447, 12.405], [7.817, 9.512, 12.43], [3.928, 8.894, 12.447], [8.625, 1.405, 6.176], [7.338, 6.852, 12.833], [2.862, 2.906, 7.216], [1.826, 6.92, 8.569], [10.411, 3.842, 6.126], [5.43, 8.351, 12.315], [6.499, 3.457, 7.449], [7.624, 4.631, 7.494], [4.256, 3.054, 6.295], [7.015, 5.874, 6.67], [8.949, 10.359, 5.754], [4.749, 1.594, 14.966], [7.37, 8.236, 5.628], [8.792, 10.499, 13.304], [3.783, 0.12, 7.323], [2.641, 4.324, 10.058], [3.461, 9.398, 6.292], [7.005, 8.199, 11.948], [7.291, 8.768, 8.834], [8.755, 1.414, 7.819], [0.712, 5.821, 12.41], [0.247, 4.338, 11.931], [7.962, 3.9, 10.344], [0.244, 8.6, 11.519], [5.191, 3.957, 11.939], [2.096, 7.242, 5.423], [6.136, 8.044, 7.944], [7.091, 1.838, 5.69], [4.977, 2.438, 12.487], [9.135, 4.276, 7.039], [0.604, 6.722, 5.91], [6.324, 7.329, 6.48], [3.176, 3.6, 8.675], [4.054, 10.41, 13.012], [9.298, 4.308, 11.174], [7.995, 2.286, 10.049], [7.843, 4.937, 9.057], [9.776, 2.42, 5.544], [7.29, 8.056, 10.326], [1.547, 8.421, 9.105], [1.421, 3.504, 6.709], [3.222, 7.095, 7.746], [8.071, 1.404, 13.658], [3.409, 7.758, 6.268], [8.639, 8.682, 7.875], [6.518, 5.831, 13.846], [4.869, 7.239, 5.759], [3.326, 8.774, 10.951], [10.0, 7.893, 5.645], [8.78, 8.806, 6.226], [1.55, 0.134, 10.419], [7.026, 10.352, 9.082], [6.606, 4.092, 11.189], [4.095, 1.471, 13.47], [5.239, 5.074, 13.121], [1.38, 3.708, 10.896], [5.224, 0.85, 7.099], [3.758, 9.966, 8.784], [10.354, 1.702, 15.322], [3.95, 4.378, 10.987], [0.204, 5.249, 5.29], [0.657, 6.54, 7.527], [2.548, 9.521, 9.773], [5.748, 2.313, 6.577], [9.474, 0.013, 9.957], [6.809, 4.408, 18.3], [6.272, 2.549, 20.024], [7.956, 2.524, 23.705], [8.087, 6.553, 16.472], [7.774, 6.237, 18.567], [5.132, 4.309, 19.522], [4.871, 7.886, 19.482], [1.18, 6.045, 20.12], [9.295, 9.631, 14.568], [2.706, 6.028, 23.699], [10.452, 7.618, 19.594], [10.397, 2.526, 23.648], [4.247, 3.712, 17.565], [7.958, 6.022, 23.7], [2.699, 9.527, 23.702], [10.351, 7.779, 21.691], [9.102, 7.775, 23.278], [4.029, 8.325, 17.375], [6.515, 9.523, 22.178], [1.032, 2.504, 20.048], [9.103, 0.772, 23.28], [2.877, 5.853, 16.363], [7.628, 4.27, 21.888], [1.602, 4.337, 18.302], [9.036, 5.808, 20.068], [3.849, 0.775, 23.278], [5.101, 0.774, 21.693], [7.63, 0.771, 21.892], [8.613, 2.985, 14.742], [5.102, 7.773, 21.691], [3.849, 7.776, 23.275], [3.852, 4.276, 23.279], [10.277, 0.853, 19.464], [7.648, 2.432, 16.348], [1.272, 0.869, 18.089], [1.266, 6.028, 22.172], [7.594, 9.675, 18.122], [6.23, 6.105, 20.071], [6.516, 6.022, 22.177], [7.629, 7.775, 21.89], [5.101, 4.274, 21.695], [10.353, 0.775, 21.692], [0.652, 9.534, 19.954], [10.398, 6.027, 23.645], [2.423, 2.5, 18.199], [6.227, 9.53, 19.923], [3.773, 2.515, 19.682], [2.379, 7.779, 21.884], [2.381, 0.778, 21.886], [1.504, 9.668, 16.021], [6.515, 2.521, 22.178], [7.564, 2.473, 18.298], [1.263, 9.528, 22.173], [8.618, 8.157, 19.001], [4.841, 0.721, 19.588], [10.393, 9.528, 23.647], [1.266, 2.527, 22.174], [2.704, 2.527, 23.704], [9.411, 10.202, 17.432], [5.721, 6.604, 15.075], [6.345, 7.68, 18.026], [8.28, 0.706, 19.339], [5.14, 9.523, 23.645], [9.103, 4.272, 23.275], [5.146, 2.523, 23.652], [5.148, 6.027, 23.651], [7.951, 9.524, 23.71], [2.38, 4.277, 21.888], [3.648, 9.547, 19.662], [10.482, 4.392, 19.587], [10.352, 4.273, 21.689], [2.37, 9.527, 17.728], [2.287, 3.083, 15.982], [6.305, 9.59, 16.235], [3.897, 6.033, 19.202], [7.535, 4.631, 14.256], [1.212, 2.494, 14.434], [2.351, 6.051, 18.191], [10.005, 5.976, 17.972], [5.514, 7.903, 16.303], [1.495, 7.705, 18.196], [9.868, 6.166, 16.036], [2.855, 7.948, 13.246], [6.186, 0.899, 17.982], [10.34, 10.398, 15.839], [5.216, 0.596, 16.371], [3.742, 0.734, 17.596], [0.053, 3.459, 13.307], [9.442, 2.894, 18.73], [1.371, 7.472, 12.319], [9.877, 4.338, 15.816], [3.776, 4.312, 15.803], [2.601, 2.051, 13.421]]}, "structure_after_r2SCAN": {"cell_angstrom": [10.5, 10.5, 29.0], "elements": "Si Si O O O O Si Si O Si Si Si O O Si O O O O O Si Si Si O Si Si O O Si Si O Si O O O O O Si Si O O O O O O O O O O O Si O Si O O O Si O O O Si O O O O O O O O Si Si O O O O O Hf Hf Hf O O O Hf O O O O O Hf O Hf O Hf O O O O Hf O O Hf O Hf Hf Hf O O Hf Hf O Hf O O O O O Hf O O O O O Hf Hf Hf O Hf O Hf O O O O O O Hf O O O O O Hf O Hf O O O O Ga Ga O Ga O Te O O Ga Ga O O O Ga O Te O", "tags": "111011101000100000101010100111110001000011100110010010100101111001100101112111111212122221212121122212221112112222121112212121122211112222221121111111111111111111111", "positions_angstrom": [[0.123, 10.172, 11.038], [8.303, 0.896, 9.272], [2.097, 5.855, 9.725], [2.651, 1.291, 7.286], [10.157, 0.472, 12.358], [7.825, 9.57, 12.381], [3.949, 8.924, 12.402], [8.625, 1.405, 6.176], [7.388, 6.916, 12.803], [2.862, 2.906, 7.216], [1.826, 6.92, 8.569], [10.411, 3.842, 6.126], [5.449, 8.384, 12.249], [6.499, 3.457, 7.449], [7.624, 4.631, 7.494], [4.256, 3.054, 6.295], [7.015, 5.874, 6.67], [8.949, 10.359, 5.754], [4.805, 1.668, 14.823], [7.37, 8.236, 5.628], [8.816, 10.55, 13.242], [3.783, 0.12, 7.323], [2.672, 4.35, 10.042], [3.461, 9.398, 6.292], [7.032, 8.245, 11.916], [7.291, 8.768, 8.834], [8.755, 1.414, 7.819], [0.792, 5.854, 12.372], [0.294, 4.386, 11.875], [8.005, 3.91, 10.33], [0.27, 8.614, 11.493], [5.231, 4.013, 11.881], [2.096, 7.242, 5.423], [6.136, 8.044, 7.944], [7.091, 1.838, 5.69], [4.993, 2.486, 12.368], [9.135, 4.276, 7.039], [0.604, 6.722, 5.91], [6.324, 7.329, 6.48], [3.176, 3.6, 8.675], [4.089, 10.459, 12.887], [9.35, 4.36, 11.118], [8.029, 2.293, 10.051], [7.843, 4.937, 9.057], [9.776, 2.42, 5.544], [7.324, 8.056, 10.31], [1.533, 8.428, 9.074], [1.421, 3.504, 6.709], [3.222, 7.095, 7.746], [8.113, 1.47, 13.559], [3.409, 7.758, 6.268], [8.639, 8.682, 7.875], [6.564, 5.886, 13.787], [4.869, 7.239, 5.759], [3.279, 8.734, 10.933], [10.0, 7.893, 5.645], [8.78, 8.806, 6.226], [1.561, 0.15, 10.379], [7.026, 10.352, 9.082], [6.664, 4.129, 11.182], [4.123, 1.517, 13.351], [5.284, 5.132, 13.062], [1.425, 3.715, 10.875], [5.224, 0.85, 7.099], [3.758, 9.966, 8.784], [10.413, 1.792, 15.233], [3.996, 4.467, 10.939], [0.204, 5.249, 5.29], [0.657, 6.54, 7.527], [2.536, 9.516, 9.748], [5.748, 2.313, 6.577], [9.479, 0.002, 9.934], [6.909, 4.548, 18.114], [6.374, 2.705, 19.843], [8.062, 2.68, 23.51], [8.195, 6.679, 16.281], [7.872, 6.375, 18.38], [5.233, 4.466, 19.326], [4.968, 8.04, 19.302], [1.283, 6.204, 19.924], [9.324, 9.695, 14.513], [2.812, 6.185, 23.503], [10.542, 7.777, 19.398], [10.504, 2.683, 23.452], [4.355, 3.875, 17.378], [8.064, 6.179, 23.505], [2.805, 9.684, 23.507], [10.457, 7.936, 21.496], [9.208, 7.932, 23.082], [4.13, 8.504, 17.218], [6.622, 9.68, 21.982], [1.142, 2.654, 19.856], [9.209, 0.929, 23.084], [2.941, 6.006, 16.191], [7.735, 4.427, 21.693], [1.723, 4.489, 18.139], [9.149, 5.957, 19.865], [3.956, 0.931, 23.083], [5.208, 0.93, 21.498], [7.737, 0.928, 21.696], [8.691, 3.054, 14.611], [5.208, 7.929, 21.496], [3.956, 7.933, 23.08], [3.958, 4.432, 23.084], [10.374, 1.0, 19.268], [7.717, 2.492, 16.202], [1.372, 1.028, 17.901], [1.372, 6.185, 21.976], [7.698, 9.81, 17.948], [6.336, 6.256, 19.882], [6.622, 6.179, 21.981], [7.736, 7.931, 21.694], [5.208, 4.43, 21.499], [10.459, 0.931, 21.497], [0.776, 9.687, 19.754], [10.505, 6.184, 23.45], [2.528, 2.646, 18.03], [6.334, 9.677, 19.733], [3.88, 2.671, 19.51], [2.486, 7.936, 21.688], [2.487, 0.934, 21.691], [1.62, 9.806, 15.842], [6.621, 2.677, 21.983], [7.663, 2.614, 18.142], [1.369, 9.685, 21.977], [8.7, 8.286, 18.826], [4.934, 0.872, 19.413], [10.5, 9.685, 23.452], [1.372, 2.684, 21.979], [2.811, 2.684, 23.508], [9.561, 10.3, 17.328], [5.758, 6.652, 15.013], [6.443, 7.814, 17.848], [8.377, 0.852, 19.161], [5.247, 9.68, 23.45], [9.209, 4.429, 23.08], [5.253, 2.68, 23.456], [5.254, 6.184, 23.456], [8.057, 9.68, 23.515], [2.487, 4.433, 21.693], [3.748, 9.701, 19.505], [10.588, 4.534, 19.394], [10.458, 4.43, 21.494], [2.453, 9.692, 17.568], [2.363, 3.241, 15.836], [6.422, 9.717, 16.07], [3.998, 6.192, 19.015], [7.584, 4.693, 14.179], [1.277, 2.578, 14.353], [2.439, 6.211, 18.024], [10.133, 6.119, 17.764], [5.603, 8.04, 16.153], [1.594, 7.862, 18.008], [9.952, 6.252, 15.841], [2.888, 8.008, 13.245], [6.283, 1.033, 17.827], [10.437, 10.492, 15.709], [5.335, 0.724, 16.226], [3.844, 0.892, 17.441], [0.085, 3.505, 13.237], [9.543, 3.036, 18.556], [1.44, 7.512, 12.262], [9.936, 4.427, 15.705], [3.839, 4.476, 15.642], [2.625, 2.08, 13.318]]}, "run_times": ["melt and quench of 2 cells with the learned potential PET-MAD, 64 runs (165 atoms): 2,039 to 6,008 s each on 4 vCPUs (AMD EPYC, Intel Xeon).", "r²SCAN relaxation, 128 runs (165 atoms): 120 to 684 s each on 16 vCPUs (AMD EPYC, Intel Xeon).", "HSE06 single point, 4 runs (165 atoms): 611 to 783 s each on 16 vCPUs (AMD EPYC)."]}